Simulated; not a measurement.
{"material": "amorphous SiO₂/largely crystalline HfO₂ with an oxide layer of 50% Ba and 50% Sc", "family": "dipole layers between amorphous silica and largely crystalline hafnia", "design": {"dopant": "Sc", "codopant": "Ba", "share": 50}, "added_cations_1e14_per_cm2": {"Ba": 3.63, "Sc": 3.63}, "method": "Learned potentials made this structure. NEP89 quenched the two films, and PET-MAD relaxed them, and then, with every mass set to 25 u, melted the middle of the stack at 5000 K, held it at 3200 K for 4.5 ps, cooled it to 1400 K in 9 ps and then to 100 K, and relaxed it. r²SCAN at 500 eV (PAW, Γ point, dipole correction) then relaxed it for up to 12 steps, towards 0.12 eV/Å. Atoms tagged 0 stayed where the potentials put them, and those tagged 2 moved as one body. The undoped stacks' and crystalline oxides' values were calculated beforehand in the DFT code, with the same PAW files. A threshold shift is the vacuum step of a blank, which is the same stack with a layer of HfO₂, less this stack's.", "check_against_measurements": "This method missed its check: for six elements, differences between mean shifts were 0.32 V off, where 0.25 was allowed and predicting no change gives 0.44. That supports a large change's direction, and not its size. The other quantities are unchecked. No measured shift was compared for Ba. Measured with Sc alone, in other stacks: −0.05 V for a whole film of its oxide, with fixed charge taken out (Adachi et al., ECS Transactions 11(4), 157, 2007).", "limits": "There is no silicon channel, gate metal or fixed charge, and the layer was put at the interface by hand. The potentials have no explicit long-range electrostatics. PET-MAD's energies favour large dipoles more than r²SCAN's do, so it probably exaggerates differences between layers. The slab's free faces can set its gap. The melt's height is fixed by an assumed volume for each oxide, which the added thickness mostly repeats.", "note": "This is one small glass. Its step scatters from glass to glass by 0.6 to 1.2 V, depending on the layer, so only the mean of many is a prediction. A state's shares are as the DFT code divides it among the atoms, and another division would give other shares.", "zero_of_the_shifts": "The blank only adds HfO₂ to HfO₂, which should shift nothing, yet its vacuum step lies 0.26 ± 0.05 V from that of the stack with no layer, for an unknown cause. So the zero of these shifts is unsure by about that much, and those from the blank were mostly more negative than the measured ones.", "threshold_shift_of_all_cells_V": {"mean": -0.88, "standard_error": 0.081, "cells": 128, "mean_from_the_stack_with_no_layer": -0.615}, "r2SCAN": {"vacuum_step_hafnia_less_silica_eV": -0.638, "slab_gap_eV": 4.195, "highest_filled_state_shares": {"O": 0.94, "Si": 0.01, "Hf": 0.02, "Ba": 0.01, "Sc": 0.01}, "lowest_empty_state_shares": {"O": 0.6, "Si": 0.34, "Hf": 0.02, "Ba": 0.02, "Sc": 0.02}, "threshold_shift_V": -1.203, "largest_force_left_eV_per_angstrom": 0.067, "dopants": {"Ba": {"effective_coordination_number": 5.85, "oxygen_bond_angstrom": 2.713, "share_of_its_oxygens_on_Si": 0.73, "share_of_its_oxygens_on_Hf": 0.45}, "Sc": {"effective_coordination_number": 5.23, "oxygen_bond_angstrom": 2.09, "share_of_its_oxygens_on_Si": 0.41, "share_of_its_oxygens_on_Hf": 0.59}}, "Si_O_Si_bridges": 39, "oxygens_on_one_Si": 17, "O_O_bonds": 0}, "structure_from_the_learned_potentials": {"cell_angstrom": [10.5, 10.5, 29.0], "elements": "O Si O Si O O Si Si O Si O Si O O O O Si O O O O Si Si O O O Si O O O O O Si O O O O Si O O O O Si O O Si Si Si O O O Si O O Si O O O O O O Si Si O O O O O Si Si Si Si O Hf O O Hf O O O Hf Hf O O O Hf O Hf O Hf O O Hf O O O O Hf O O O O O Hf Hf O O Hf Hf O O Hf Hf O Hf O O Hf O O O O O O O O Hf O Hf O Hf O O O O O O Hf O O O Hf Hf Hf O Ba O O Sc O Sc Ba O Ba O Sc Sc O O O Ba O", "tags": "001110000111110001010111100110010101011101101011111100110110000000000011112222222112121111212222121111112121222222222121111222211122121211112111111111111111111111", "positions_angstrom": [[10.264, 2.8, 5.341], [2.263, 7.018, 6.885], [6.519, 7.189, 11.908], [7.122, 0.818, 12.417], [4.055, 7.008, 10.683], [3.798, 2.827, 8.13], [10.419, 5.594, 7.381], [8.931, 3.667, 5.85], [3.517, 6.931, 5.882], [5.071, 7.871, 11.642], [4.782, 1.328, 10.037], [3.507, 2.217, 9.605], [8.704, 0.374, 12.672], [2.296, 1.172, 9.734], [2.628, 7.058, 8.466], [5.298, 7.05, 7.706], [6.586, 6.3, 8.298], [4.286, 3.396, 16.402], [7.691, 7.498, 8.363], [8.2, 4.274, 11.876], [1.378, 5.684, 6.702], [1.916, 6.256, 16.653], [6.04, 10.289, 14.993], [9.202, 2.669, 9.917], [0.326, 0.147, 11.0], [4.754, 1.205, 6.189], [3.985, 2.627, 6.526], [6.986, 0.466, 10.798], [0.618, 0.292, 13.641], [5.816, 10.239, 8.159], [1.142, 0.468, 5.971], [4.405, 7.96, 13.126], [9.658, 3.0, 8.411], [3.485, 2.594, 13.324], [2.437, 2.69, 5.977], [10.147, 2.431, 12.342], [10.167, 6.987, 8.157], [3.377, 3.791, 12.222], [4.888, 4.35, 12.309], [7.344, 7.852, 19.605], [7.506, 3.908, 5.063], [2.38, 9.062, 10.374], [5.712, 0.021, 9.85], [3.308, 9.922, 7.281], [0.153, 4.61, 11.125], [5.055, 7.336, 6.119], [1.46, 10.32, 9.888], [9.08, 7.646, 9.08], [6.487, 5.604, 9.707], [3.202, 6.555, 15.709], [9.323, 8.361, 10.394], [0.95, 5.687, 12.043], [1.452, 8.335, 6.377], [1.031, 9.946, 8.378], [2.624, 7.446, 10.059], [6.681, 2.203, 13.053], [5.306, 8.948, 5.895], [1.447, 6.736, 10.878], [5.161, 9.258, 10.725], [5.923, 6.235, 5.253], [10.247, 4.506, 8.563], [1.723, 9.815, 6.956], [6.281, 4.722, 5.825], [6.855, 5.044, 7.314], [4.933, 3.802, 5.897], [8.547, 2.899, 7.232], [9.44, 5.187, 6.16], [0.447, 2.175, 7.826], [0.943, 2.064, 6.256], [4.836, 10.209, 6.854], [10.277, 0.82, 12.402], [9.492, 3.531, 11.32], [7.4, 10.127, 15.873], [9.024, 6.774, 19.758], [0.661, 6.404, 23.873], [0.656, 8.846, 23.935], [9.41, 2.458, 23.512], [2.407, 6.453, 21.914], [4.156, 6.403, 23.872], [2.408, 1.205, 21.93], [2.407, 7.699, 23.504], [4.163, 4.273, 18.205], [9.649, 2.806, 18.119], [9.407, 9.178, 22.121], [2.313, 8.51, 18.604], [5.91, 2.458, 23.512], [4.161, 0.248, 20.308], [7.735, 4.005, 18.367], [0.313, 7.753, 19.833], [2.344, 6.9, 19.901], [5.904, 6.457, 21.914], [7.799, 0.022, 20.295], [0.66, 5.04, 22.396], [2.408, 3.923, 22.115], [7.658, 8.846, 23.937], [0.658, 3.602, 23.931], [2.994, 0.537, 17.997], [9.408, 7.701, 23.505], [5.684, 5.29, 14.537], [9.304, 5.339, 18.352], [7.589, 5.318, 20.29], [5.325, 1.243, 15.235], [4.093, 5.243, 20.197], [0.354, 8.902, 18.184], [4.158, 10.292, 22.413], [0.761, 10.48, 20.128], [9.41, 6.453, 21.918], [2.292, 1.326, 19.779], [7.659, 10.294, 22.415], [5.909, 3.928, 22.117], [7.659, 1.16, 23.889], [2.408, 2.455, 23.513], [0.658, 10.292, 22.413], [9.412, 3.924, 22.113], [7.661, 5.04, 22.394], [0.661, 1.158, 23.889], [4.156, 8.844, 23.933], [9.499, 1.276, 19.646], [4.159, 1.158, 23.888], [7.723, 3.65, 16.463], [6.888, 7.45, 15.843], [7.676, 2.427, 19.63], [0.595, 2.496, 20.082], [5.909, 9.182, 22.125], [7.662, 3.602, 23.927], [5.908, 1.209, 21.93], [5.907, 7.7, 23.504], [9.012, 8.002, 17.821], [7.081, 8.663, 17.441], [1.001, 4.884, 16.611], [4.158, 5.039, 22.396], [2.407, 9.178, 22.122], [5.983, 5.186, 18.261], [9.409, 1.204, 21.932], [0.82, 5.281, 20.219], [7.656, 6.405, 23.868], [9.824, 0.14, 17.959], [6.141, 1.087, 19.849], [2.648, 5.862, 18.133], [5.853, 10.453, 18.146], [4.157, 3.601, 23.929], [0.661, 4.059, 18.634], [4.995, 7.065, 14.974], [5.735, 6.619, 19.775], [4.132, 7.851, 20.262], [3.146, 10.445, 13.428], [5.34, 7.806, 18.02], [5.151, 2.546, 18.778], [4.114, 9.278, 18.758], [2.512, 3.128, 18.698], [6.503, 5.172, 11.579], [9.178, 1.61, 15.802], [3.154, 3.371, 10.654], [8.778, 8.194, 12.815], [0.872, 7.508, 16.692], [5.274, 3.309, 14.301], [4.52, 1.507, 17.111], [4.891, 9.229, 15.403], [6.372, 10.145, 13.358], [2.264, 4.902, 12.623], [9.109, 5.89, 15.717], [0.029, 6.371, 13.158]]}, "structure_after_r2SCAN": {"cell_angstrom": [10.5, 10.5, 29.0], "elements": "O Si O Si O O Si Si O Si O Si O O O O Si O O O O Si Si O O O Si O O O O O Si O O O O Si O O O O Si O O Si Si Si O O O Si O O Si O O O O O O Si Si O O O O O Si Si Si Si O Hf O O Hf O O O Hf Hf O O O Hf O Hf O Hf O O Hf O O O O Hf O O O O O Hf Hf O O Hf Hf O O Hf Hf O Hf O O Hf O O O O O O O O Hf O Hf O Hf O O O O O O Hf O O O Hf Hf Hf O Ba O O Sc O Sc Ba O Ba O Sc Sc O O O Ba O", "tags": "001110000111110001010111100110010101011101101011111100110110000000000011112222222112121111212222121111112121222222222121111222211122121211112111111111111111111111", "positions_angstrom": [[10.264, 2.8, 5.341], [2.263, 7.018, 6.885], [6.765, 7.39, 11.633], [7.422, 0.739, 12.068], [4.321, 7.128, 10.468], [3.798, 2.827, 8.13], [10.419, 5.594, 7.381], [8.931, 3.667, 5.85], [3.517, 6.931, 5.882], [5.288, 7.998, 11.466], [5.134, 1.565, 9.997], [3.698, 2.188, 9.595], [8.962, 0.242, 12.382], [2.756, 0.893, 9.617], [2.628, 7.058, 8.466], [5.298, 7.05, 7.706], [6.586, 6.3, 8.298], [4.559, 3.35, 15.716], [7.691, 7.498, 8.363], [8.438, 4.504, 11.933], [1.378, 5.684, 6.702], [2.06, 6.075, 15.889], [6.356, 10.233, 14.562], [9.203, 2.717, 9.939], [0.55, 0.39, 10.805], [4.754, 1.205, 6.189], [3.985, 2.627, 6.526], [7.275, 0.373, 10.474], [0.816, 0.291, 13.45], [5.816, 10.239, 8.159], [1.142, 0.468, 5.971], [4.611, 7.899, 12.935], [9.658, 3.0, 8.411], [3.77, 2.354, 13.16], [2.437, 2.69, 5.977], [10.154, 2.443, 12.378], [10.167, 6.987, 8.157], [3.554, 3.607, 12.175], [5.068, 4.165, 12.1], [7.557, 7.676, 18.859], [7.506, 3.908, 5.063], [2.371, 8.957, 10.416], [5.832, 0.122, 9.772], [3.308, 9.922, 7.281], [0.395, 4.469, 11.073], [5.055, 7.336, 6.119], [1.644, 10.274, 9.816], [9.088, 7.683, 9.071], [6.561, 5.58, 9.705], [3.508, 6.304, 15.178], [9.452, 8.423, 10.345], [1.217, 5.516, 12.006], [1.452, 8.335, 6.377], [1.031, 9.946, 8.378], [2.791, 7.402, 10.036], [7.104, 2.154, 12.692], [5.306, 8.948, 5.895], [1.789, 6.534, 10.888], [5.142, 9.487, 10.727], [5.923, 6.235, 5.253], [10.247, 4.506, 8.563], [1.723, 9.815, 6.956], [6.281, 4.722, 5.825], [6.855, 5.044, 7.314], [4.933, 3.802, 5.897], [8.547, 2.899, 7.232], [9.44, 5.187, 6.16], [0.447, 2.175, 7.826], [0.943, 2.064, 6.256], [4.836, 10.209, 6.854], [10.475, 0.853, 12.232], [9.592, 3.58, 11.315], [7.777, 10.049, 15.321], [9.305, 6.605, 18.958], [0.861, 6.232, 23.073], [0.856, 8.673, 23.134], [9.611, 2.286, 22.712], [2.607, 6.281, 21.114], [4.357, 6.23, 23.071], [2.608, 1.033, 21.13], [2.607, 7.527, 22.703], [4.294, 4.17, 17.513], [9.773, 2.721, 17.367], [9.608, 9.006, 21.321], [2.573, 8.318, 17.803], [6.11, 2.285, 22.712], [4.34, 0.055, 19.502], [7.89, 3.854, 17.624], [0.589, 7.613, 19.095], [2.548, 6.768, 19.131], [6.105, 6.285, 21.113], [8.002, -0.134, 19.48], [0.86, 4.868, 21.596], [2.608, 3.751, 21.315], [7.859, 8.674, 23.136], [0.859, 3.43, 23.13], [3.132, 0.323, 17.189], [9.608, 7.529, 22.704], [6.249, 5.413, 13.904], [9.453, 5.205, 17.509], [7.799, 5.148, 19.481], [5.694, 1.186, 14.791], [4.284, 5.095, 19.427], [0.633, 8.804, 17.452], [4.358, 10.12, 21.612], [0.971, 10.304, 19.343], [9.611, 6.281, 21.117], [2.478, 1.141, 18.986], [7.86, 10.121, 21.614], [6.11, 3.756, 21.317], [7.86, 0.988, 23.089], [2.609, 2.283, 22.712], [0.858, 10.12, 21.613], [9.612, 3.751, 21.313], [7.862, 4.868, 21.594], [0.862, 0.986, 23.089], [4.356, 8.672, 23.132], [9.678, 1.148, 18.87], [4.36, 0.986, 23.088], [7.612, 3.387, 15.722], [7.377, 7.441, 15.196], [7.843, 2.281, 18.866], [0.802, 2.339, 19.265], [6.11, 9.01, 21.325], [7.862, 3.43, 23.127], [6.109, 1.037, 21.13], [6.108, 7.528, 22.703], [9.318, 7.927, 17.221], [7.414, 8.584, 16.834], [1.142, 4.709, 15.8], [4.358, 4.867, 21.595], [2.607, 9.006, 21.321], [6.141, 5.032, 17.486], [9.609, 1.032, 21.131], [0.927, 5.126, 19.435], [7.857, 6.233, 23.067], [10.089, 0.049, 17.206], [6.32, 0.944, 19.085], [2.663, 5.616, 17.441], [6.06, 10.314, 17.426], [4.358, 3.429, 23.128], [0.854, 3.928, 17.835], [5.351, 7.017, 14.703], [5.972, 6.452, 18.992], [4.388, 7.691, 19.412], [3.339, 10.323, 13.148], [5.605, 7.586, 17.117], [5.248, 2.419, 18.127], [4.352, 9.104, 17.904], [2.685, 2.905, 17.815], [6.627, 5.305, 11.65], [9.434, 1.535, 15.138], [3.12, 3.239, 10.64], [9.005, 8.191, 12.84], [1.11, 7.392, 15.931], [5.771, 3.243, 14.005], [4.614, 1.447, 16.449], [5.231, 9.185, 15.046], [6.605, 10.082, 12.939], [2.462, 4.698, 12.676], [9.117, 5.432, 14.831], [0.287, 6.276, 13.049]]}, "run_times": ["melt and quench of 2 cells with the learned potential PET-MAD, 64 runs (162 atoms): 1,989 to 7,762 s each on 4 vCPUs (AMD EPYC, Intel Xeon).", "r²SCAN relaxation, 128 runs (162 atoms): 109 to 644 s each on 16 vCPUs (AMD EPYC, Intel Xeon).", "HSE06 single point, 4 runs (162 atoms): 524 to 730 s each on 16 vCPUs (AMD EPYC)."]}